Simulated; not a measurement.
{"formula": "La2NiPdP2", "space_group": "P-6m2", "property": "band gap", "method": {"name": "HSE06, without phonons or spin–orbit coupling", "program": "dft", "known_error": "In our tests HSE06 closed several narrow gaps, of up to 0.3 eV, and an optical one of 0.75 eV. A zero can also be false where the real crystal has a lower symmetry."}, "structure": {"cell": {"a": 4.148, "c": 8.142}, "sites": [["La", "2g", 0, 0, 0.2443], ["Ni", "1c", "1/3", "2/3", 0], ["Pd", "1f", "2/3", "1/3", 0.5], ["P", "1d", "1/3", "2/3", 0.5], ["P", "1e", "2/3", "1/3", 0]], "relaxed_in": "r²SCAN", "starting_structure": "a calculated one from the Open Quantum Materials Database"}, "values": {"band_gap_eV": 0.0}, "ground_state": {"method": "r²SCAN", "program": "dft", "energy_above_hull_meV_per_atom": 26, "band_gap_eV": 0.0, "magnetic_order": "none"}, "run_times": {"this_property": ["HSE06 single point with band energies (6 atoms, 196 k-points, bands at 1 k-point): 18 s on 16 vCPUs (AMD EPYC)."]}}